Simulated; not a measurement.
{"formula": "Sc3AsTe", "space_group": "P2_1/m", "property": "Bader charges", "method": {"name": "r²SCAN, with Bader's analysis of the density", "program": "our DFT code", "known_error": "In our tests on over 100 crystals, our DFT code's and VASP's mean charges of an element differed by 0.01 e in the median, and by about 0.3 e at most, in perchlorates, where our DFT code's match a calculation with all the electrons."}, "notes": ["Sites are numbered by element in the order of the structure's list, and are given only where an element's atoms differ by 0.05 e or more.", "A Bader charge is not an oxidation state: in a salt it's usually smaller, and in an alloy it also counts how the atoms share the space.", "Our own script averages the atoms' charges, and gives any maximum of the density on a bond between two like atoms of a non-metal or metalloid to those atoms.", "Electrons between the atoms, as in an electride, count as an atom's unless the density has a maximum there.", "The values leave out spin–orbit coupling."], "caution": "The crystal's structure or ground state is in some doubt; see the notes after the results.", "values": {"mean_charges_e": {"Sc": 1.23, "As": -2.1, "Te": -1.59}, "charges_of_unlike_sites_e": {"Sc1": 1.35, "Sc2": 1.18, "Sc3": 1.15}, "mean_basin_volumes_Å3": {"Sc": 14.6, "As": 31.8, "Te": 38.0}}, "structure": {"cell": {"a": 6.461, "b": 3.988, "c": 8.858, "beta": 95.59}, "sites": [["Sc", "2e", 0.0176, 0.25, 0.1686], ["Sc", "2e", 0.5234, 0.25, 0.1706], ["Sc", "2e", 0.6881, 0.25, 0.5846], ["As", "2e", 0.7394, 0.25, 0.9176], ["Te", "2e", 0.2081, 0.25, 0.6515]], "relaxed_in": "r²SCAN", "starting_structure": "a calculated one from the Alexandria database"}, "ground_state": {"method": "r²SCAN", "program": "our DFT code", "energy_above_hull_meV_per_atom": 66, "magnetic_order": "antiferromagnetic", "kind_of_order_is_decided_in_this_method": false}, "notes_on_the_results": {"notes": ["The remaining notes are on the crystal's structure and ground state.", "The magnetic order is undecided, since the lowest states are too close to rank with confidence. DFT often gives a metal weak moments that the real one lacks, so this one's may not be real."]}, "run_times": {"this_property": ["Our DFT code, r²SCAN single point with Bader charges (20 atoms, 220 k-points, spin-polarised): 1.7 min on 16 vCPUs (AMD EPYC)."]}}